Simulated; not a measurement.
{"formula": "VAu3", "space_group": "P4/mmm", "property": "plasma frequency and Fermi velocity", "method": {"name": "r²SCAN", "program": "The DFT code and BoltzTraP2 26.3.1", "known_error": "In our tests on 28 metals, its plasma frequencies missed the measured ones by 13% in the median and were mostly too high, most of all in the magnets Fe and FeSn, at 1.7 and 2.6 times the measured."}, "notes": ["BoltzTraP2 interpolated the bands from 160 irreducible k-points. The sums over the Fermi surface are at 300 K, without spin–orbit coupling. The plasma frequency is Drude's, unscreened. All electrons are taken to have one mean free path λ, which isn't calculated. Correlations that make electrons heavier are left out.", "These are the figures of the magnetic order that is given, and can change much with that order.", "The remaining notes are on the crystal's structure and ground state.", "r²SCAN can give a metal moments that are too large, or that the real one lacks, and can choose the wrong order."], "structure": {"cell": {"a": 2.905, "c": 7.985}, "sites": [["V", "1a", 0, 0, 0], ["Au", "1b", 0, 0, 0.5], ["Au", "2h", 0.5, 0.5, 0.2337]], "relaxed_in": "r²SCAN", "starting_structure": "a calculated one from the Alexandria database"}, "values": {"plasma_frequency_eV": 4.69, "rms_fermi_velocity_1e5_m_per_s": 6.26, "resistivity_times_mean_free_path_1e-16_ohm_m2": 15.1, "lowest_plasma_frequency_eV": 4.11, "highest_plasma_frequency_eV": 4.96, "resistivity_times_mean_free_path_along_best_axis_1e-16_ohm_m2": 13.4, "resistivity_times_mean_free_path_along_worst_axis_1e-16_ohm_m2": 19.9}, "ground_state": {"method": "r²SCAN", "program": "dft", "energy_above_hull_meV_per_atom": 0, "magnetic_order": "antiferromagnetic"}, "notes_on_the_results": {"notes": ["The plasma frequency is 4.96 eV in the ab plane and 4.11 along c, with a root mean square of 4.69. On their own k-mesh, these sums have 0.36 states per eV and atom at the Fermi level.", "The resistivity times λ is 13.4 × 10⁻¹⁶ Ω m² in the ab plane and 19.9 along c, with a harmonic mean of 15.1."]}, "run_times": {"this_property": ["r²SCAN single point with band energies, 3 runs (8 atoms, 648 k-points, spin-polarised): from 12 s (bands at 65 k-points) to 28 s (bands at 320 k-points) on 16 vCPUs (AMD EPYC), summing to 59 s.", "BoltzTraP2, band interpolation and Boltzmann transport, 2 runs (8 atoms, 12 bands): 14 s (65 irreducible k-points) and 15 s (160 irreducible k-points) on 4 vCPUs (AMD EPYC).", "Together these used 18 vCPU-minutes."]}}